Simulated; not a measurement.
{"formula": "LiVCoAl", "space_group": "F-43m", "property": "relaxed structure and formation energy", "method": {"name": "r²SCAN", "program": "dft", "known_error": "On alloys and other crystals with few anions or none in our tests, it missed measured formation enthalpies by 0.05 eV per atom and volumes by 1.5% on average. Its competing phases and elements may have used any of our builds. Put on one zero, their energies agreed within 0.13 meV per atom in nine of ten, but about one magnetic run in fifty ended in another state."}, "notes": ["A learned potential took the relaxation's first steps, and DFT finished it. No distortion of lower symmetry was looked for, except any that an order of spins or orbitals brings, so the crystal may be unstable against one.", "The hull is built from a list of measured and predicted phases of these elements, in the same method. Most of those were relaxed by a learned potential and then loosely by DFT, which in a few left the potential's cell as it was.", "In our tests the cohesive energies of 22 transition metals missed by 0.4 eV per atom on average, and a compound carries its elements' errors in proportion.", "Our list of phases has no other structure of this formula, so none was compared.", "r²SCAN puts the magnetic metals Cr, Fe and Co too low in energy beside many of their compounds, so one that has been made can seem unstable, most of all where that element is among its competing phases. In our tests, the formation energies of CoSb, Co₂P, Zr₂Co, HfCo₂, FeGe, FeSi and Cr₃Si lay about 0.1 to 0.2 eV per atom above measured ones, but those of Pt's alloys with Cr or Fe (CrPt₃, FePt, FePt₃ and Fe₃Pt) lay about as far below.", "In an intermetallic compound, boride, carbide or silicide of a transition metal, the gap in r²SCAN can be too wide as well as too narrow."], "caution": "Some of these results are doubtful; see the notes after them.", "structure": {"cell": {"a": 5.724}, "sites": [["Li", "4a", 0, 0, 0], ["V", "4c", 0.25, 0.25, 0.25], ["Co", "4b", 0.5, 0.5, 0.5], ["Al", "4d", 0.75, 0.75, 0.75]], "relaxed_in": "r²SCAN", "before_relaxation": {"source": "a calculated one from the Alexandria database", "space_group": "F-43m", "cell": {"a": 5.772}, "sites": [["Li", "4a", 0, 0, 0], ["V", "4c", 0.25, 0.25, 0.25], ["Co", "4b", 0.5, 0.5, 0.5], ["Al", "4d", 0.75, 0.75, 0.75]]}}, "values": {"formation_energy_eV_per_atom": -0.23, "energy_above_hull_meV_per_atom": 84, "cohesive_energy_eV_per_atom": 3.87, "band_gap_eV": 0.46, "gap_is_direct": false, "least_direct_gap_eV": 1.0, "density_g_per_cm3": 5.09, "volume_Å3_per_atom": 11.72, "magnetic_order": "none", "dimensions_of_bonding": 3, "is_polar": false, "nearest_neighbours_Å": {"Li–Al": 2.48, "Li–V": 2.48, "V–Co": 2.48}, "neighbours": {"Li": "4 V at 2.48 Å, 4 Al at 2.48 Å and 6 Co at 2.86 Å", "V": "4 Li at 2.48 Å, 4 Co at 2.48 Å and 6 Al at 2.86 Å", "Co": "4 V at 2.48 Å, 4 Al at 2.48 Å and 6 Li at 2.86 Å", "Al": "4 Li at 2.48 Å, 4 Co at 2.48 Å and 6 V at 2.86 Å"}, "lowest_mixture_of_other_formulas": [{"formula": "CoAl", "space_group": "Pm-3m", "share_of_atoms": 0.25, "formation_energy_eV_per_atom": -0.537, "structure_is_from": "the Materials Project"}, {"formula": "V3Al", "space_group": "Fm-3m", "share_of_atoms": 0.25, "formation_energy_eV_per_atom": -0.278, "structure_is_from": "our own calculations"}, {"formula": "Co2VAl", "space_group": "Fm-3m", "share_of_atoms": 0.25, "formation_energy_eV_per_atom": -0.439, "structure_is_from": "the Materials Project"}, {"formula": "Li", "share_of_atoms": 0.25}], "energy_above_that_mixture_meV_per_atom": 84}, "notes_on_the_results": {"notes": ["With a gap as narrow as this crystal's, r²SCAN can put the wrong valley lowest, as it does in Ge.", "The formation energy is relative to bcc Li, bcc V, ferromagnetic fcc Co (lower in r²SCAN than its usual form) and fcc Al.", "No moments survive from a start with parallel spins.", "The band gap is indirect, from W to X. The least direct gap lies at W."]}, "run_times": {"relaxation_and_ground_state": ["The learned potential PET-OMat, first guess at the structure, which DFT may not use (4 atoms): 7 s on 4 vCPUs (Intel Xeon).", "r²SCAN single point, 3 runs (4 atoms): from 6 s (9×9×9 k-mesh) to 8 s (1,024 k-points) on 4 vCPUs (Intel Xeon), summing to 22 s.", "r²SCAN relaxation (4 atoms, 7×7×7 k-mesh, 4 steps): 6 s on 4 vCPUs (Intel Xeon).", "r²SCAN single point with band energies, 2 runs (4 atoms, 8×8×8 k-mesh): 5 s (bands at 23 k-points) and 7 s (bands at 98 k-points) on 4 vCPUs (Intel Xeon).", "Together these used 3.1 vCPU-minutes."]}}